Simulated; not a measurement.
{"formula": "CaGa4Se7", "space_group": "Pmn2_1", "property": "band gap", "method": {"name": "HSE06, without phonons or spin–orbit coupling, but for the values that name the coupling", "program": "dft", "known_error": "In our tests on 150 semiconductors to which it gave 1 to 4 eV, HSE06 missed the measured gap by 0.3 eV on average, and was up to about 1 eV too narrow in ionic ones."}, "notes": ["In our tests on 16 gaps under 4 eV, HSE06 with the coupling was 0.2 eV narrower than measured on average, and it can be 1 eV narrower in an ionic crystal.", "Coordinates of k are in the reciprocal axes of the conventional cell."], "structure": {"cell": {"a": 15.539, "b": 6.484, "c": 6.319}, "sites": [["Ca", "2a", 0, 0.0787, 0], ["Ga", "4b", 0.1215, 0.6498, 0.2238], ["Ga", "4b", 0.2491, 0.8351, 0.7344], ["Se", "2a", 0, 0.8246, 0.3753], ["Se", "4b", 0.1125, 0.7144, 0.8504], ["Se", "4b", 0.1141, 0.2976, 0.3317], ["Se", "4b", 0.2441, 0.1964, 0.8458]], "relaxed_in": "r²SCAN+rVV10", "starting_structure": "a calculated one from the Alexandria database"}, "values": {"band_gap_eV": 2.86, "gap_type": "indirect, but nearly direct", "valence_top_at": "zone-boundary point k = (0.5, 0, 0)", "conduction_bottom_at": "Γ", "least_direct_gap_eV": 2.89, "least_direct_gap_at": "Γ", "band_gap_with_spin_orbit_eV": 2.8}, "ground_state": {"method": "r²SCAN+rVV10", "program": "dft", "energy_above_hull_meV_per_atom": 56, "band_gap_eV": 2.35, "magnetic_order": "none"}, "notes_on_the_results": {"notes": ["At their nearest, the two edges' k-points lie 0.20 Å⁻¹ apart.", "The gap with spin–orbit coupling is HSE06's, less the 0.06 eV that the coupling takes from the gap in r²SCAN on this structure."]}, "run_times": {"this_property": ["HSE06 single point with band energies (24 atoms, 18 k-points, bands at 7 k-points): 76 s on 32 vCPUs (Intel Xeon).", "r²SCAN single point (24 atoms, 18 k-points): 47 s on 4 vCPUs (Intel Xeon).", "r²SCAN single point (24 atoms, 60 k-points): 10 s on 16 vCPUs (AMD EPYC).", "r²SCAN single point with band energies, 2 runs (24 atoms, 18 k-points): 10 s (bands at 12 k-points) and 14 s (bands at 36 k-points) on 16 vCPUs (AMD EPYC).", "r²SCAN+SOC single point with band energies (24 atoms, 18 k-points, with a search for the band edges over many further k-points): 7.3 min on 16 vCPUs (Intel Xeon).", "Together these used 2.8 vCPU-hours.", "Of these, the runs added for a study of the band edges with spin–orbit coupling (methods run: r²SCAN, r²SCAN+SOC) used 2.2 vCPU-hours.", "A calculation may also rest on runs that weren't added for it."]}}